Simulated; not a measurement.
{"series": "the step X–H + H on an anion → bare X + H₂, in a cell of charge +1 (X is the site's own atom), at the dangling bonds in a stack of SiO₂ on strained Si₀.₅Ge₀.₅(001)", "what_changes": "the site", "about": "These values are gathered from the members' own records, and the series may have further members that aren't given here. A pair of members is compared in the methods that have both. The methods disagree on it if two put it in opposite orders, each by more than any stated margin, and it's otherwise too close to tell if one is within that margin. Signs are counted likewise. A percentage is null where the mean size is within the margin. Agreement between methods doesn't show that they're right.", "quantities": [{"quantity": "the barrier from the start, in eV", "methods_and_checks": ["Plane-wave PAW DFT, with waves that fade out about a cutoff of 510 eV and end at 561, the one k-point (¼, ¼, ¼) and 0.01 eV of Gaussian smearing. A learned potential proposed each route, and r²SCAN and HSE06 each relaxed its ends and its elastic band, unless a member's note says otherwise. The other hybrids are single points on HSE06's path, and the other functionals on r²SCAN's. Each member has its own lowest route, so the partner atoms can differ, as well as what the series changes. A route has a start and an end. Each is this route's own local minimum, with the reactants or the products side by side, and their lowest form can lie well under it. A site alone was relaxed once from the clean stack's structure, with no search for lower forms. Against 10 measured activation energies of H₂'s reaction with dangling bonds and of the H's loss, with zero-point terms, HSE06 was 0.35 eV off on average (16% of their size). That missed our marks, but beat predicting no change between like cases. The others' mean misses were: HISS 0.36 eV (17%), r²SCAN 0.39 eV (18%). At the Si and Ge of a channel, its barriers counted from H₂ in the gas were on average 0.33 eV too low (21%), and its energies to free an H atom 0.48 eV too high (18%). Some of the measured barriers count from H₂ dissolved in the oxide, which could move that first error by 0.1 eV (6%) either way. Those are all in Si, SiGe, SiC or SiO₂, and no other material's, passivant's or step's energy was checked. For SiO₂ on strained Si₀.₅Ge₀.₅(001), the HSE06 barrier for electrons from Si₀.₅Ge₀.₅ into amorphous SiO₂, as a mean over its interfaces, is 0.70 eV (23%) under one laboratory's measurement. On SiO₂ on strained Si₀.₅Ge₀.₅(001): The disorder of so small a cell leaves a built-in field of about 0.5 V/nm in the film, in HSE06, which shifts its levels with depth."], "members": [{"member": "a dangling bond on Si, backed by three O, at H113, 3.6 Å into the amorphous SiO₂ from interface 2, strained Si₀.₅Ge₀.₅(001) under SiO₂", "HSE06": 0.78, "HISS": 0.87, "r²SCAN": 0.69}, {"member": "a dangling bond on Si, backed by two Si and one Ge (a centre of the Pb family), at H106, 0.9 Å into the Si₀.₅Ge₀.₅ from interface 1, strained Si₀.₅Ge₀.₅(001) under SiO₂", "note": "In r²SCAN another route's start, with the reactants placed otherwise, lies 0.21 eV under this one's, so the barrier from there is that much higher.", "HSE06": 0.63, "HISS": 0.74, "r²SCAN": 0.51}, {"member": "a dangling bond on Si, backed by two Si and one Ge (a model of the Pb1 centre), at H109, 1.0 Å into the Si₀.₅Ge₀.₅ from interface 1, strained Si₀.₅Ge₀.₅(001) under SiO₂", "note": "In r²SCAN another route's start, with the reactants placed otherwise, lies 0.12 eV under this one's, so the barrier from there is that much higher. In r²SCAN another route's end, with the products placed otherwise, lies 0.13 eV under this one's, so the barrier from there is that much higher.", "HSE06": 0.31, "HISS": 0.38, "r²SCAN": 0.22}, {"member": "a dangling bond on Si, backed by two Si and one Ge, at H110, 0.8 Å into the Si₀.₅Ge₀.₅ from interface 2, strained Si₀.₅Ge₀.₅(001) under SiO₂", "note": "In HSE06 the end's H₂ is stretched, so it is bound to the site and not free. In r²SCAN another route's start, with the reactants placed otherwise, lies 0.24 eV under this one's, so the barrier from there is that much higher.", "HSE06": 0.25, "HISS": 0.34, "r²SCAN": 0.16}], "agreement": {"margin": 0.05, "all methods": {"on_each_member's_sign": {"agree": 4, "disagree": 0}, "on_each_pair's_order": {"agree": 5, "disagree": 0, "too_close_to_tell": 1}}, "HISS against HSE06": {"on_each_member's_sign": {"agree": 4, "disagree": 0}, "on_each_pair's_order": {"agree": 5, "disagree": 0, "too_close_to_tell": 1}, "mean_difference": 0.09, "mean_absolute_difference_as_percent_of_the_mean_size": 18.3, "mean_absolute_difference_in_changes_between_members_as_percent_of_their_mean_size": 6.3}, "r²SCAN against HSE06": {"on_each_member's_sign": {"agree": 4, "disagree": 0}, "on_each_pair's_order": {"agree": 6, "disagree": 0}, "mean_difference": -0.0975, "mean_absolute_difference_as_percent_of_the_mean_size": 19.8, "mean_absolute_difference_in_changes_between_members_as_percent_of_their_mean_size": 4.7}}}, {"quantity": "the reverse barrier, in eV", "methods_and_checks": ["Plane-wave PAW DFT, with waves that fade out about a cutoff of 510 eV and end at 561, the one k-point (¼, ¼, ¼) and 0.01 eV of Gaussian smearing. A learned potential proposed each route, and r²SCAN and HSE06 each relaxed its ends and its elastic band, unless a member's note says otherwise. The other hybrids are single points on HSE06's path, and the other functionals on r²SCAN's. Each member has its own lowest route, so the partner atoms can differ, as well as what the series changes. A route has a start and an end. Each is this route's own local minimum, with the reactants or the products side by side, and their lowest form can lie well under it. A site alone was relaxed once from the clean stack's structure, with no search for lower forms. Against 10 measured activation energies of H₂'s reaction with dangling bonds and of the H's loss, with zero-point terms, HSE06 was 0.35 eV off on average (16% of their size). That missed our marks, but beat predicting no change between like cases. The others' mean misses were: HISS 0.36 eV (17%), r²SCAN 0.39 eV (18%). At the Si and Ge of a channel, its barriers counted from H₂ in the gas were on average 0.33 eV too low (21%), and its energies to free an H atom 0.48 eV too high (18%). Some of the measured barriers count from H₂ dissolved in the oxide, which could move that first error by 0.1 eV (6%) either way. Those are all in Si, SiGe, SiC or SiO₂, and no other material's, passivant's or step's energy was checked. For SiO₂ on strained Si₀.₅Ge₀.₅(001), the HSE06 barrier for electrons from Si₀.₅Ge₀.₅ into amorphous SiO₂, as a mean over its interfaces, is 0.70 eV (23%) under one laboratory's measurement. On SiO₂ on strained Si₀.₅Ge₀.₅(001): The disorder of so small a cell leaves a built-in field of about 0.5 V/nm in the film, in HSE06, which shifts its levels with depth."], "members": [{"member": "a dangling bond on Si, backed by three O, at H113, 3.6 Å into the amorphous SiO₂ from interface 2, strained Si₀.₅Ge₀.₅(001) under SiO₂", "HSE06": 0.34, "HISS": 0.43, "r²SCAN": 0.32}, {"member": "a dangling bond on Si, backed by two Si and one Ge (a centre of the Pb family), at H106, 0.9 Å into the Si₀.₅Ge₀.₅ from interface 1, strained Si₀.₅Ge₀.₅(001) under SiO₂", "note": "In r²SCAN another route's start, with the reactants placed otherwise, lies 0.21 eV under this one's, so the barrier from there is that much higher.", "HSE06": 0.2, "HISS": 0.17, "r²SCAN": 0.41}, {"member": "a dangling bond on Si, backed by two Si and one Ge (a model of the Pb1 centre), at H109, 1.0 Å into the Si₀.₅Ge₀.₅ from interface 1, strained Si₀.₅Ge₀.₅(001) under SiO₂", "note": "In r²SCAN another route's start, with the reactants placed otherwise, lies 0.12 eV under this one's, so the barrier from there is that much higher. In r²SCAN another route's end, with the products placed otherwise, lies 0.13 eV under this one's, so the barrier from there is that much higher.", "HSE06": 0.21, "HISS": 0.22, "r²SCAN": 0.42}, {"member": "a dangling bond on Si, backed by two Si and one Ge, at H110, 0.8 Å into the Si₀.₅Ge₀.₅ from interface 2, strained Si₀.₅Ge₀.₅(001) under SiO₂", "note": "In HSE06 the end's H₂ is stretched, so it is bound to the site and not free. In r²SCAN another route's start, with the reactants placed otherwise, lies 0.24 eV under this one's, so the barrier from there is that much higher.", "HSE06": 0.27, "HISS": 0.33, "r²SCAN": 0.36}], "agreement": {"margin": 0.05, "all methods": {"on_each_member's_sign": {"agree": 4, "disagree": 0}, "on_each_pair's_order": {"agree": 0, "disagree": 3, "too_close_to_tell": 3}}, "HISS against HSE06": {"on_each_member's_sign": {"agree": 4, "disagree": 0}, "on_each_pair's_order": {"agree": 5, "disagree": 0, "too_close_to_tell": 1}, "mean_difference": 0.0325, "mean_absolute_difference_as_percent_of_the_mean_size": 18.6, "mean_absolute_difference_in_changes_between_members_as_percent_of_their_mean_size": 85.4}, "r²SCAN against HSE06": {"on_each_member's_sign": {"agree": 4, "disagree": 0}, "on_each_pair's_order": {"agree": 0, "disagree": 3, "too_close_to_tell": 3}, "mean_difference": 0.122, "mean_absolute_difference_as_percent_of_the_mean_size": 52.0, "mean_absolute_difference_in_changes_between_members_as_percent_of_their_mean_size": 168.7}}}, {"quantity": "the reaction energy, in eV", "methods_and_checks": ["Plane-wave PAW DFT, with waves that fade out about a cutoff of 510 eV and end at 561, the one k-point (¼, ¼, ¼) and 0.01 eV of Gaussian smearing. A learned potential proposed each route, and r²SCAN and HSE06 each relaxed its ends and its elastic band, unless a member's note says otherwise. The other hybrids are single points on HSE06's path, and the other functionals on r²SCAN's. Each member has its own lowest route, so the partner atoms can differ, as well as what the series changes. A route has a start and an end. Each is this route's own local minimum, with the reactants or the products side by side, and their lowest form can lie well under it. A site alone was relaxed once from the clean stack's structure, with no search for lower forms. Against 10 measured activation energies of H₂'s reaction with dangling bonds and of the H's loss, with zero-point terms, HSE06 was 0.35 eV off on average (16% of their size). That missed our marks, but beat predicting no change between like cases. The others' mean misses were: HISS 0.36 eV (17%), r²SCAN 0.39 eV (18%). At the Si and Ge of a channel, its barriers counted from H₂ in the gas were on average 0.33 eV too low (21%), and its energies to free an H atom 0.48 eV too high (18%). Some of the measured barriers count from H₂ dissolved in the oxide, which could move that first error by 0.1 eV (6%) either way. Those are all in Si, SiGe, SiC or SiO₂, and no other material's, passivant's or step's energy was checked. For SiO₂ on strained Si₀.₅Ge₀.₅(001), the HSE06 barrier for electrons from Si₀.₅Ge₀.₅ into amorphous SiO₂, as a mean over its interfaces, is 0.70 eV (23%) under one laboratory's measurement. On SiO₂ on strained Si₀.₅Ge₀.₅(001): The disorder of so small a cell leaves a built-in field of about 0.5 V/nm in the film, in HSE06, which shifts its levels with depth."], "members": [{"member": "a dangling bond on Si, backed by three O, at H113, 3.6 Å into the amorphous SiO₂ from interface 2, strained Si₀.₅Ge₀.₅(001) under SiO₂", "HSE06": 0.45, "HISS": 0.44, "r²SCAN": 0.37}, {"member": "a dangling bond on Si, backed by two Si and one Ge (a centre of the Pb family), at H106, 0.9 Å into the Si₀.₅Ge₀.₅ from interface 1, strained Si₀.₅Ge₀.₅(001) under SiO₂", "note": "In r²SCAN another route's start, with the reactants placed otherwise, lies 0.21 eV under this one's, so the barrier from there is that much higher.", "HSE06": 0.43, "HISS": 0.56, "r²SCAN": 0.1}, {"member": "a dangling bond on Si, backed by two Si and one Ge (a model of the Pb1 centre), at H109, 1.0 Å into the Si₀.₅Ge₀.₅ from interface 1, strained Si₀.₅Ge₀.₅(001) under SiO₂", "note": "In r²SCAN another route's start, with the reactants placed otherwise, lies 0.12 eV under this one's, so the barrier from there is that much higher. In r²SCAN another route's end, with the products placed otherwise, lies 0.13 eV under this one's, so the barrier from there is that much higher.", "HSE06": 0.1, "HISS": 0.16, "r²SCAN": -0.2}, {"member": "a dangling bond on Si, backed by two Si and one Ge, at H110, 0.8 Å into the Si₀.₅Ge₀.₅ from interface 2, strained Si₀.₅Ge₀.₅(001) under SiO₂", "note": "In HSE06 the end's H₂ is stretched, so it is bound to the site and not free. In r²SCAN another route's start, with the reactants placed otherwise, lies 0.24 eV under this one's, so the barrier from there is that much higher.", "HSE06": -0.02, "HISS": 0.01, "r²SCAN": -0.21}], "agreement": {"margin": 0.05, "all methods": {"on_each_member's_sign": {"agree": 2, "disagree": 1, "too_close_to_tell": 1}, "on_each_pair's_order": {"agree": 4, "disagree": 1, "too_close_to_tell": 1}}, "HISS against HSE06": {"on_each_member's_sign": {"agree": 3, "disagree": 0, "too_close_to_tell": 1}, "on_each_pair's_order": {"agree": 5, "disagree": 0, "too_close_to_tell": 1}, "mean_difference": 0.0525, "mean_absolute_difference_as_percent_of_the_mean_size": 23.0, "mean_absolute_difference_in_changes_between_members_as_percent_of_their_mean_size": 25.9}, "r²SCAN against HSE06": {"on_each_member's_sign": {"agree": 2, "disagree": 1, "too_close_to_tell": 1}, "on_each_pair's_order": {"agree": 4, "disagree": 0, "too_close_to_tell": 2}, "mean_difference": -0.225, "mean_absolute_difference_as_percent_of_the_mean_size": 90.0, "mean_absolute_difference_in_changes_between_members_as_percent_of_their_mean_size": 49.4}}}]}